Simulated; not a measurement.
{"formula": "MgGaBO4", "space_group": "Cmcm", "property": "band gap", "method": {"name": "HSE06, without phonons or spin–orbit coupling, but for the values that name the coupling", "program": "dft", "known_error": "In our tests on crystals other than halides to which it gave 4 to 6 eV, HSE06 missed 14 measured band gaps by 0.4 eV on average, nearly always too narrow, and 28 edges of absorption by as much, either way."}, "notes": ["Coordinates of k are in the reciprocal axes of the conventional cell."], "caution": "The crystal's structure or ground state is in some doubt; see the notes after the results.", "values": {"band_gap_eV": 4.91, "gap_type": "indirect", "valence_top_at": "zone-boundary point k = (0, 1, 0)", "conduction_bottom_at": "Γ", "least_direct_gap_eV": 5.05, "least_direct_gap_at": "Γ", "band_gap_with_spin_orbit_eV": 4.91}, "structure": {"cell": {"a": 5.386, "b": 8.219, "c": 5.667}, "sites": [["Mg", "4a", 0, 0, 0], ["Ga", "4c", 0, 0.3483, 0.25], ["B", "4c", 0, 0.6474, 0.25], ["O", "8f", 0, 0.2493, 0.5413], ["O", "8g", 0.2208, 0.5286, 0.25]], "relaxed_in": "r²SCAN", "starting_structure": "a calculated one from the Alexandria database"}, "ground_state": {"method": "r²SCAN", "program": "dft", "energy_above_hull_meV_per_atom": 98, "band_gap_eV": 3.67, "magnetic_order": "none"}, "notes_on_the_results": {"notes": ["Spin–orbit coupling doesn't change the gap in r²SCAN on this structure, and so is taken not to change HSE06's.", "The remaining notes are on the crystal's structure and ground state.", "The crystal lies 98 meV per atom above another structure of this formula, one from the Materials Project in space group Pnma."]}, "run_times": {"this_property": ["HSE06 single point with band energies (14 atoms, 48 k-points, bands at 2 k-points): 10 s on 16 vCPUs (AMD EPYC).", "r²SCAN+SOC single point with band energies (14 atoms, 72 k-points, with a search for the band edges over many further k-points): 6 s on 16 vCPUs (AMD EPYC).", "Together these used 4.3 vCPU-minutes.", "Of these, the runs added for a study of the band edges with spin–orbit coupling (methods run: r²SCAN+SOC) used 96 vCPU-seconds.", "A calculation may also rest on runs that weren't added for it."]}}